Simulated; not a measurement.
{"formula": "CaAgBi", "space_group": "P6_3mc", "property": "Seebeck coefficient against doping and temperature", "of": {"carriers": "electrons"}, "method": {"name": "Boltzmann equation at a constant relaxation time, on HSE06's bands with spin–orbit coupling, as our own script fitted them to its levels and r²SCAN's", "program": "The DFT code and BoltzTraP2 26.3.1", "known_error": "In our tests on five undoped semimetals at 300 K, it had the wrong sign in two, and missed the measured coefficients by 8 to 79 μV/K, while it gave another, Fe₂VAl, a false gap of about 1 eV. In later tests with the DFT code on ScAs and WSi₂, whose bands overlap by over 1 eV, it had the right signs, and missed their small coefficients by up to 7 μV/K. Our only test on a doped crystal whose bands overlap by over 0.1 eV in r²SCAN was Cu₃SbSe₄, which is really a semiconductor, and there it missed measured coefficients by up to 370 μV/K."}, "notes": ["BoltzTraP2 interpolated the bands from 591 k-points that symmetry leaves distinct, and misses further points near the edges by about 2 meV.", "Each mass is that of one parabolic band with as many electrons and the same conductivity or Seebeck coefficient. Those are of the electrons alone, and count the undoped crystal's own among them.", "The values without an axis are for grains of all orientations side by side.", "While one sign of carrier conducts, the coefficient depends on how the relaxation time changes with energy, and not on its length. The second set of values has scattering in proportion to the density of states, which in doped crystals missed measurements by more, nearly always falling short, and sometimes had the wrong sign. Among undoped semimetals it had the measured sign in CoSi, NbP, NbAs, TaAs and ScAs, but on r²SCAN's bands not in Fe₂VAl.", "Doping only moves the Fermi level in the static crystal's bands, which is crude at 10²¹ per cm³. Phonon drag and polarons are left out, and whether the crystal can be so doped or so heated isn't calculated."], "caution": "Some of these results are doubtful; see the notes after them.", "structure": {"cell": {"a": 4.826, "c": 7.761}, "sites": [["Ca", "2a", 0, 0, 0], ["Ag", "2b", "1/3", "2/3", 0.1828], ["Bi", "2b", "1/3", "2/3", 0.7842]], "relaxed_in": "r²SCAN+rVV10", "starting_structure": "a calculated one from the Materials Project"}, "values": {"net_doping_per_cm3": [1e+18, 1e+19, 1e+20, 1e+21], "seebeck_coefficient_microvolt_per_K": {"300 K": [-48, -51, -61, -49], "600 K": [-62, -67, -97, -90], "900 K": [-71, -76, -113, -119]}, "seebeck_coefficient_with_scattering_by_density_of_states_microvolt_per_K": {"300 K": [61, 56, 9, -15], "600 K": [66, 66, 57, -23], "900 K": [58, 59, 62, -15]}, "seebeck_coefficient_by_axis_microvolt_per_K": {"a": {"300 K": [-58, -61, -68, -49], "600 K": [-78, -84, -111, -89], "900 K": [-91, -96, -130, -119]}, "c": {"300 K": [-12, -15, -29, -49], "600 K": [-4, -7, -38, -91], "900 K": [0, -4, -40, -122]}}, "conductivity_over_relaxation_time_1e18_per_ohm_m_s": {"300 K": [11, 12, 17, 73], "600 K": [13, 14, 18, 72], "900 K": [17, 17, 20, 71]}, "conductivity_over_relaxation_time_by_axis_1e18_per_ohm_m_s": {"a": {"300 K": [13, 14, 20, 97], "600 K": [16, 16, 22, 96], "900 K": [19, 20, 25, 93]}, "c": {"300 K": [7.7, 7.8, 9.1, 24], "600 K": [9.1, 9.1, 9.8, 26], "900 K": [11, 11, 11, 27]}}, "undoped_seebeck_coefficient_microvolt_per_K": {"300 K": -47, "600 K": -61, "900 K": -70}, "undoped_seebeck_coefficient_with_scattering_by_density_of_states_microvolt_per_K": {"300 K": 62, "600 K": 66, "900 K": 58}, "undoped_seebeck_coefficient_by_axis_microvolt_per_K": {"a": {"300 K": -58, "600 K": -78, "900 K": -91}, "c": {"300 K": -12, "600 K": -3, "900 K": 1}}, "undoped_conductivity_over_relaxation_time_1e18_per_ohm_m_s": {"300 K": 11, "600 K": 13, "900 K": 17}, "undoped_conductivity_over_relaxation_time_by_axis_1e18_per_ohm_m_s": {"a": {"300 K": 13, "600 K": 16, "900 K": 19}, "c": {"300 K": 7.7, "600 K": 9.1, "900 K": 11}}, "undoped_carriers_of_each_sign_per_cm3": {"300 K": 5.3e+19, "600 K": 6.8e+19, "900 K": 9.2e+19}, "fermi_level_above_the_conduction_band_bottom_eV": {"300 K": [0.04, 0.04, 0.09, 0.28], "600 K": [0.01, 0.01, 0.06, 0.27], "900 K": [-0.03, -0.02, 0.03, 0.25]}, "conductivity_mass_in_electron_masses": {"300 K": [0.31, 0.31, 0.32, 0.39], "600 K": [0.34, 0.34, 0.34, 0.39], "900 K": [0.36, 0.36, 0.37, 0.41]}, "seebeck_mass_in_electron_masses": {"300 K": [0.98, 0.98, 1.0, 1.7], "600 K": [1.1, 1.1, 1.2, 1.7], "900 K": [1.3, 1.3, 1.3, 1.6]}, "highest_power_factor_over_relaxation_time_1e10_W_per_m_K2_s": {"300 K": 18, "600 K": 58, "900 K": 100}, "doping_at_that_power_factor_per_cm3": {"300 K": 1e+21, "600 K": 1e+21, "900 K": 1e+21}, "seebeck_coefficient_at_that_power_factor_microvolt_per_K": {"300 K": -49, "600 K": -90, "900 K": -119}, "with_a_coefficient_of_at_least_100_microvolt_per_K": {"highest_power_factor_over_relaxation_time_1e10_W_per_m_K2_s": {"600 K": 49}, "doping_at_that_power_factor_per_cm3": {"600 K": 6e+20}, "seebeck_coefficient_at_that_power_factor_microvolt_per_K": {"600 K": -100}}, "overlap_of_these_bands_eV": 0.24}, "ground_state": {"method": "r²SCAN+rVV10", "program": "dft", "energy_above_hull_meV_per_atom": 0, "magnetic_order": "none"}, "notes_on_the_results": {"notes": ["The bands are r²SCAN's, corrected by a fit to HSE06's own levels at 62 k-points. Near the edges the fit misses a point that is left out of it by about 16 meV, on average.", "The bands have an overlap of 0.24 eV, against an overlap of 0.23 eV in r²SCAN with spin–orbit coupling. A narrow gap or an overlap can change much with the method, and these results with it.", "Within 0.3 eV of their bottom, the conduction bands have minima at M (3 valleys) and at a point near k = (0.01, 0, 0.12) (2 valleys, 0.20 eV higher). Here k is in the reciprocal axes of the conventional cell. Valleys with a barrier of under 15 meV between them count as one.", "The undoped crystal's own electrons and holes change the coefficient by 10 μV/K or more up to 10²⁰ per cm³ at 300 K, up to 10²⁰ at 600 K and up to 10²⁰ at 900 K, and the second set's often at heavier doping and lower temperature too. Those values hang on the overlap, and on giving electrons and holes the same relaxation time.", "The undoped values hang on the overlap, and the coefficient above all on the assumption that electrons and holes have the same relaxation time. At 300, 600 and 900 K the two sets disagree even in its sign, so the bands alone don't settle it.", "The highest power factor is sought among the dopings of 10¹⁷ to 10²¹ per cm³ that give the coefficient the carriers' own sign, and leave the Fermi level within 0.5 eV of the overlap. At 300, 600 and 900 K it is still rising at one of those limits. At 300 and 600 K its coefficient is under 100 μV/K in size, so the carriers' own conduction of heat would leave a poor thermoelectric.", "The remaining notes are on the crystal's structure and ground state.", "In r²SCAN+rVV10, a gap as narrow as this crystal's is often half the real one, or less."]}, "run_times": {"this_property": ["r²SCAN single point, 2 runs (6 atoms): 6 s (75 k-points) and 9 s (320 k-points) on 4 vCPUs (AMD EPYC).", "r²SCAN single point with band energies, 5 runs (6 atoms, 196 k-points): from 9 s (bands at 3 k-points) to 20 s (bands at 88 k-points) on 4 vCPUs (AMD EPYC), summing to 63 s.", "r²SCAN+SOC single point with band energies, 7 runs (6 atoms, 144 k-points): from 13 s (bands at 30 k-points) to 36 s (bands at 122 k-points) on 16 vCPUs (AMD EPYC), summing to 2.9 min.", "r²SCAN+SOC single point with band energies, 2 runs (6 atoms, 144 k-points): 28 s (bands at 10 k-points) and 29 s (bands at 8 k-points) on 4 vCPUs (AMD EPYC).", "Gaussian-process model of a hybrid's correction to the bands, 5 runs: 2 to 3 s each on 4 vCPUs, summing to 14 s.", "HSE06+SOC single point with band energies, 4 runs (6 atoms, 48 k-points, light settings): from 3.6 min (bands at 12 k-points) to 7.0 min (bands at 18 k-points) on 16 vCPUs (AMD EPYC), summing to 20 min.", "BoltzTraP2, band interpolation and Boltzmann transport (6 atoms, 14 bands, 591 irreducible k-points): 28 s on 4 vCPUs (Intel Xeon).", "BoltzTraP2, band interpolation and search for valleys (6 atoms, 14 bands, 591 irreducible k-points): 23 s on 4 vCPUs (Intel Xeon).", "Together these used 6.3 vCPU-hours."]}}